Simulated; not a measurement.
{"formula": "Ge", "crystal": "Ge", "space_group": "Fd-3m", "property": "how much a point defect lowers the lattice thermal conductivity", "of": {"defect": "Cr between the atoms", "charge": 1, "unpaired_electrons": 5, "masses_amu": {"Cr": 52.0}, "1e20_per_cm3_as_percent_of_the_atoms": 0.23}, "series": ["Defects between the atoms in Ge, at a charge of +1, as scatterers of heat", "Cr between the atoms in Ge, at each charge, as a scatterer of heat", "Cr between the atoms in different crystals, at a charge of +1, as a scatterer of heat"], "method": {"programs": "VASP 6.6.1 for the forces, phono3py 4.13 for three-phonon scattering and the Boltzmann equation, FourPhonon 1.3 for four-phonon scattering, and our own scripts for the sum over the three lowest branches, isotope scattering (by Tamura's formula), relaxations, force constants and T-matrix", "steps": ["The defect's spin and starting structure were taken from a separate search of ours in VASP, among several structures.", "It was relaxed in r²SCAN in supercells of 64 and 216 sites, and from r²SCAN's structure in HSE06 and in PBEsol in 64, each at that method's own lattice constants, in a uniform background charge, with its spin held. Since one k-point can distort a defect in the small supercell, r²SCAN relaxed it there with 4 symmetric ones, and the force that one alone then leaves was taken out of the other two methods' relaxations. Its distances and stretching constants are given for the large supercell in r²SCAN, and for the small one in the other two. ", "In each of those, force constants were calculated for the guest and its first neighbours, and for any far-moved or spin-bearing atoms and their neighbours, by moves of ±0.02 Å, with symmetry used for equivalent atoms. HSE06 and PBEsol take the change from the small supercell to the large one from r²SCAN. Further out, to about 11 Å, the change in the force constants comes from the defect's strain and the pure crystal's third-order constants.", "Each phonon's rate of scattering is the T-matrix's, which holds to all orders for one defect in an endless crystal (after Mingo and others, 2010). It's averaged over the defect's orientations, multiplied by the concentration, and added to the phonon's other rates. A rate that is given for a frequency is a weighted mean over the phonons within about 12% of it, each scaled to it as the fourth power (or within about 20% and as the square, for the pure crystal's). So near a sharp resonance it can be far from the rate at that very frequency. Mass and bonds interfere, so their separate parts don't add up to the whole. A resonance here is a frequency at which one scattering channel's phase shift rises through an odd multiple of π/2, where that channel scatters as strongly as it can. It may be sharp or very broad, and is counted only if the shift goes on by at least 0.1π before it falls back. The shifts are found with the crystal's spectrum smoothed over about 0.2% of its highest frequency, so a resonance that needs a sharper feature of that spectrum, such as a flat band's edge, isn't counted. In 200 tests on coarser grids of frequencies and wavevectors, 96% gave the same result within 3%. In the others the lowest resonance moved by up to 60%, or was found on only one grid.", "The pure crystal was relaxed in each method, at 0 K and with no thermal expansion. HSE06's was relaxed in r²SCAN with the hybrid's change in the forces and stress added, as found in a supercell of 64 atoms.", "Its harmonic force constants come from moving each atom by ±0.02 Å, in r²SCAN in a supercell of 216 atoms. HSE06's and PBEsol's are those, plus the method's own difference from r²SCAN in 64 atoms. Each supercell has one k-point, away from Γ, and a cutoff of 420 eV. The host's Ge has its d shell in the PAW core.", "Its third- and fourth-order constants were fitted to the forces in small, randomly shaken supercells, in r²SCAN and in PBEsol. HSE06 has no fit of its own. It takes r²SCAN's, with the third order multiplied by 1.01, the ratio of the two methods' cubic forces in one shaken supercell.", "The conductivity is the lattice's alone, with three-phonon, four-phonon and natural isotope scattering, and is a mean over directions unless one is named. Relaxation times were summed over a mesh of 29,791 wavevectors, except in the three lowest branches, which our own script summed over 6,000 distinct ones that crowd towards Γ. There the three- and four-phonon rates are interpolated, with the three-phonon ones near Γ calculated on meshes two and four times as fine. For longer waves than were calculated, both are taken to fall as the square of the frequency. What the full solution of the Boltzmann equation adds to the relaxation times' result was taken from a mesh of 9,261 wavevectors, and the tunnelling between branches was added."], "known_error": "This method missed our pass mark against measurements at 300 K. For 11 impurities that give few free carriers, r²SCAN's added thermal resistivity is typically off by a factor of 1.6, either way, where the mark was 1.5. The worst three are off by 2.5 to 3, and the conductivity itself typically by 22%. Of 21 pairs of their samples that differ clearly, 15 are in the right order. A twelfth impurity gave no result. No interstitial is in that check. It's much worse for dopants that give free carriers. For five in Si, 3C-SiC and GaN, the measured added resistivity is typically four times r²SCAN's, and can be far more, probably because the carriers' own scattering is left out. So these values aren't those of a crystal with that many free carriers. The change in the force constants is cut off beyond the nearest atoms, in every method alike. Against r²SCAN's own forces for a frozen sound wave, on ten dopants, that put the bonds' part of the scattering off by about 10% in the middle of the acoustic band, and by a typical factor of 1.5 (2.7 at worst) at the lowest frequencies tested, either way. Against published calculations of 12 defects, r²SCAN's added resistivity is within 40% for nine. For three shallow dopants it's about two to four times smaller than theirs, which we haven't explained."}, "results": {"r²SCAN": {"mean_conductivity_at_300_K_without_free_carriers_W_per_m_K": {"pure": 57.9, "1e17 per cm³": 57.8, "1e18 per cm³": 57.1, "1e19 per cm³": 52.1, "1e20 per cm³": 35.9, "1e21 per cm³": 15.5}, "defects_per_cm3_that_lower_it_by": {"a tenth": 1e+19, "half": 2.1e+20}, "with_1e20_defects_per_cm3": {"fall_at_300_K_percent": 38, "added_thermal_resistivity_at_300_K_m_K_per_kW": 11, "conductivity_at_300_K_with_part_of_the_scattering_W_per_m_K": {"the change of the bonds alone, as if the guest had no mass": 41.9}, "other_conductivities_W_per_m_K": {"at 200 K": {"pure": 90.7, "with_defects": 50.4}, "at 400 K": {"pure": 42.4, "with_defects": 28.2}, "at 600 K": {"pure": 27.0, "with_defects": 19.8}, "with boundaries that limit free paths to 20 nm, at 300 K": {"pure": 8.64, "with_defects": 6.67}, "with boundaries that limit free paths to 100 nm, at 300 K": {"pure": 19.9, "with_defects": 12.5}, "with boundaries that limit free paths to 1000 nm, at 300 K": {"pure": 37.5, "with_defects": 20.9}}, "below_which_half_of_the_heat_is_carried_by_relaxation_times_at_300_K": {"frequency_THz": {"pure": 1.7}, "free_path_nm": {"pure": 270}}, "mean_scattering_rates_of_phonons_at_300_K_per_ns": {"0.5 THz": {"by_the_defects": 0.032, "by_their_bonds_alone": 0.023, "in_the_pure_crystal": 0.72}, "1 THz": {"by_the_defects": 0.81, "by_their_bonds_alone": 0.4, "in_the_pure_crystal": 3.2}, "1.5 THz": {"by_the_defects": 19, "by_their_bonds_alone": 3.3, "in_the_pure_crystal": 8.7}, "2 THz": {"by_the_defects": 82, "by_their_bonds_alone": 42, "in_the_pure_crystal": 21}, "3 THz": {"by_the_defects": 38, "by_their_bonds_alone": 20, "in_the_pure_crystal": 58}, "4 THz": {"by_the_defects": 100, "by_their_bonds_alone": 30, "in_the_pure_crystal": 55}}}, "lowest_resonance": {"frequency_THz": 1.8}, "the_guest's_neighbours": [{"to": "4 Ge", "distance_Å": 2.58, "stretching_constant_eV_per_Å2": 3.9}, {"to": "6 Ge", "distance_Å": 2.88, "stretching_constant_eV_per_Å2": 1.1}], "principal_stiffnesses_against_moving_that_atom_alone_eV_per_Å2": {"Cr": [4.0, 4.0, 4.0]}}, "HSE06": {"mean_conductivity_at_300_K_without_free_carriers_W_per_m_K": {"pure": 63.6, "1e17 per cm³": 63.6, "1e18 per cm³": 63.1, "1e19 per cm³": 59.2, "1e20 per cm³": 43.2, "1e21 per cm³": 20.4}, "defects_per_cm3_that_lower_it_by": {"a tenth": 1.6e+19, "half": 3e+20}, "with_1e20_defects_per_cm3": {"fall_at_300_K_percent": 32, "added_thermal_resistivity_at_300_K_m_K_per_kW": 7.4, "conductivity_at_300_K_with_part_of_the_scattering_W_per_m_K": {"the change of the bonds alone, as if the guest had no mass": 50.7}, "other_conductivities_W_per_m_K": {"at 200 K": {"pure": 99.6, "with_defects": 61.9}, "at 400 K": {"pure": 46.5, "with_defects": 33.6}, "at 600 K": {"pure": 29.7, "with_defects": 23.3}, "with boundaries that limit free paths to 20 nm, at 300 K": {"pure": 8.86, "with_defects": 7.09}, "with boundaries that limit free paths to 100 nm, at 300 K": {"pure": 20.7, "with_defects": 13.9}, "with boundaries that limit free paths to 1000 nm, at 300 K": {"pure": 39.8, "with_defects": 24.4}}, "below_which_half_of_the_heat_is_carried_by_relaxation_times_at_300_K": {"frequency_THz": {"pure": 1.7}, "free_path_nm": {"pure": 320}}, "mean_scattering_rates_of_phonons_at_300_K_per_ns": {"0.5 THz": {"by_the_defects": 0.018, "by_their_bonds_alone": 0.011, "in_the_pure_crystal": 0.64}, "1 THz": {"by_the_defects": 0.41, "by_their_bonds_alone": 0.17, "in_the_pure_crystal": 2.8}, "1.5 THz": {"by_the_defects": 5.3, "by_their_bonds_alone": 1.1, "in_the_pure_crystal": 8.0}, "2 THz": {"by_the_defects": 65, "by_their_bonds_alone": 16, "in_the_pure_crystal": 18}, "3 THz": {"by_the_defects": 29, "by_their_bonds_alone": 17, "in_the_pure_crystal": 58}, "4 THz": {"by_the_defects": 98, "in_the_pure_crystal": 53}}}, "lowest_resonance": {"frequency_THz": 3.8}, "the_guest's_neighbours": [{"to": "4 Ge", "distance_Å": 2.58, "stretching_constant_eV_per_Å2": 3.9}, {"to": "6 Ge", "distance_Å": 2.87, "stretching_constant_eV_per_Å2": 1.2}], "principal_stiffnesses_against_moving_that_atom_alone_eV_per_Å2": {"Cr": [4.4, 4.4, 4.4]}}, "PBEsol": {"mean_conductivity_at_300_K_without_free_carriers_W_per_m_K": {"pure": 48.4, "1e17 per cm³": 48.2, "1e18 per cm³": 46.9, "1e19 per cm³": 40.8, "1e20 per cm³": 25.4, "1e21 per cm³": 9.41}, "defects_per_cm3_that_lower_it_by": {"a tenth": 4.8e+18, "half": 1.2e+20}, "with_1e20_defects_per_cm3": {"fall_at_300_K_percent": 48, "added_thermal_resistivity_at_300_K_m_K_per_kW": 19, "conductivity_at_300_K_with_part_of_the_scattering_W_per_m_K": {"the change of the bonds alone, as if the guest had no mass": 28.0}, "other_conductivities_W_per_m_K": {"at 200 K": {"pure": 77.1, "with_defects": 34.4}, "at 400 K": {"pure": 35.0, "with_defects": 20.3}, "at 600 K": {"pure": 21.8, "with_defects": 14.4}, "with boundaries that limit free paths to 20 nm, at 300 K": {"pure": 7.3, "with_defects": 5.64}, "with boundaries that limit free paths to 100 nm, at 300 K": {"pure": 16.0, "with_defects": 10.0}, "with boundaries that limit free paths to 1000 nm, at 300 K": {"pure": 30.3, "with_defects": 15.3}}, "below_which_half_of_the_heat_is_carried_by_relaxation_times_at_300_K": {"frequency_THz": {"pure": 1.4}, "free_path_nm": {"pure": 370}}, "mean_scattering_rates_of_phonons_at_300_K_per_ns": {"0.5 THz": {"by_the_defects": 0.15, "by_their_bonds_alone": 0.11, "in_the_pure_crystal": 0.77}, "1 THz": {"by_the_defects": 15, "by_their_bonds_alone": 3.3, "in_the_pure_crystal": 3.5}, "1.5 THz": {"by_the_defects": 39, "by_their_bonds_alone": 150, "in_the_pure_crystal": 12}, "2 THz": {"by_the_defects": 67, "by_their_bonds_alone": 74, "in_the_pure_crystal": 34}, "3 THz": {"by_the_defects": 58, "by_their_bonds_alone": 43, "in_the_pure_crystal": 80}, "4 THz": {"by_the_defects": 35, "by_their_bonds_alone": 35, "in_the_pure_crystal": 99}}}, "lowest_resonance": {"frequency_THz": 1.2}, "the_guest's_neighbours": [{"to": "4 Ge", "distance_Å": 2.58, "stretching_constant_eV_per_Å2": 3.7}, {"to": "6 Ge", "distance_Å": 2.87, "stretching_constant_eV_per_Å2": 0.9}], "principal_stiffnesses_against_moving_that_atom_alone_eV_per_Å2": {"Cr": [3.1, 3.1, 3.1]}}}, "structure": {"host": {"cell_in_Å": {"r²SCAN": {"a": 5.68}, "HSE06": {"a": 5.675}, "PBEsol": {"a": 5.701}}, "sites_in_r²SCAN": [["Ge", "8a", 0.125, 0.125, 0.125]], "origin_choice": 2, "starting_structure": "a measured one from the Crystallography Open Database"}, "the_guest's_place_in_r²SCAN_as_fractions_of_the_cell": [0.874, 0.375, 0.875], "nearby_atoms_in_r²SCAN_in_Å_from_the_guest_with_x_along_a_and_y_in_the_plane_of_a_and_b": [["Cr", 0.0, 0.0, 0.0], ["Ge", 1.49, -1.49, 1.48], ["Ge", 1.49, 1.48, -1.49], ["Ge", -1.48, -1.49, -1.49], ["Ge", -1.49, 1.49, 1.49], ["Ge", 0.0, 0.0, 2.87], ["Ge", -2.87, 0.0, 0.0], ["Ge", 2.88, 0.0, 0.0], ["Ge", 0.01, -2.88, 0.0], ["Ge", 0.0, 2.88, 0.0], ["Ge", 0.01, 0.0, -2.88]]}, "notes": {"on all the methods": ["These values are for this defect alone, spread at random, with no clusters or precipitates. The higher concentrations may be far more than the crystal can dissolve.", "A charged defect comes with free carriers or with other defects that balance its charge, and their own scattering is left out, as is any heat that carriers conduct. For a shallow dopant, the free carriers can scatter more than the dopant does.", "Scattering by the defect's spin, or by its hopping between equivalent distortions, is left out.", "Spin–orbit coupling is left out.", "In r²SCAN, the added resistivity at 1e20 per cm³ changes by 2% without the finest mesh of wavevectors, by relaxation times.", "The pure crystal's band gap closes, or nearly so, at Γ in PBEsol. The supercells' k-points avoid Γ, and have a gap.", "The pure crystal's own force constants and scattering rates were calculated once beforehand, in 178 core-hours, which the runs below leave out.", "VASP prints its BRMIX warning once in a charged cell's first, rough run, since that starts from neutral atoms' density. That one is harmless."], "on HSE06": ["Left free, it lost some of the symmetry of r²SCAN's structure in the small supercell, but gained under 1 meV by that. The single k-point lacks that symmetry too and is the likely cause, so it was relaxed again with the symmetry held, and that is the structure used."], "on PBEsol": ["The guest is held so loosely that it would move by 0.19 Å (root mean square) along its softest direction at 300 K, against 0.09 Å in the pure crystal. Harmonic force constants describe that poorly, so these values are rough.", "Its highest filled level lies only 0.26 eV below the lowest empty one of that spin. The force constants are sensitive to that gap, and phonons may also scatter by exciting the electrons, which is left out.", "Left free, it lost some of the symmetry of r²SCAN's structure in the small supercell, but gained under 1 meV by that. The single k-point lacks that symmetry too and is the likely cause, so it was relaxed again with the symmetry held, and that is the structure used."]}, "run_times": ["r²SCAN relaxation in VASP, 2 runs (65 to 217 atoms): 716 to 3,112 s each on 32 vCPUs (AMD EPYC).", "r²SCAN relaxation in VASP (65 atoms): 123 s on 16 vCPUs (Intel Xeon).", "r²SCAN force constants in VASP (65 atoms): 1,244 s on 16 vCPUs (AMD EPYC).", "the change in the force constants, and the supercell's stability, 4 runs: 1 to 2 s each on 4 vCPUs (AMD EPYC, Intel Xeon).", "r²SCAN force constants in VASP, 3 runs (217 atoms): 2,691 to 5,262 s each on 32 vCPUs (AMD EPYC).", "the T-matrix, and the Boltzmann equation in phono3py, 3 runs: 290 to 441 s each on 16 vCPUs (AMD EPYC, Intel Xeon).", "the scattering's phase shifts, for any resonances, 3 runs: 71 to 88 s each on 16 vCPUs (AMD EPYC).", "HSE06 relaxation in VASP, 2 runs (65 atoms): 583 to 1,012 s each on 16 vCPUs (AMD EPYC).", "HSE06 single point, with the orbitals' phases, in VASP (65 atoms): 555 s on 16 vCPUs (AMD EPYC).", "HSE06 force constants in VASP, 3 runs (65 atoms): 1,330 to 1,847 s each on 16 vCPUs (AMD EPYC, Intel Xeon).", "PBEsol relaxation in VASP, 2 runs (65 atoms): 151 to 209 s each on 16 vCPUs (Intel Xeon).", "PBEsol force constants in VASP (65 atoms): 812 s on 16 vCPUs (AMD EPYC)."]}